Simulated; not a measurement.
{"material": "amorphous SiO₂/largely crystalline HfO₂ with an oxide layer of 50% Bi and 50% Ge", "family": "dipole layers between amorphous silica and largely crystalline hafnia", "design": {"dopant": "Ge", "codopant": "Bi", "share": 50}, "added_cations_1e14_per_cm2": {"Bi": 3.63, "Ge": 3.63}, "method": "Learned potentials made this structure. NEP89 quenched the two films, and PET-MAD relaxed them, and then, with every mass set to 25 u, melted the middle of the stack at 5000 K, held it at 3200 K for 4.5 ps, cooled it to 1400 K in 9 ps and then to 100 K, and relaxed it. r²SCAN at 500 eV (PAW, Γ point, dipole correction) then relaxed it for up to 12 steps, towards 0.12 eV/Å. Atoms tagged 0 stayed where the potentials put them, and those tagged 2 moved as one body. The undoped stacks' and crystalline oxides' values were calculated beforehand in the DFT code, with the same PAW files. A threshold shift is the vacuum step of a blank, which is the same stack with a layer of HfO₂, less this stack's.", "check_against_measurements": "This method missed its check: for six elements, differences between mean shifts were 0.32 V off, where 0.25 was allowed and predicting no change gives 0.44. That supports a large change's direction, and not its size. The other quantities are unchecked. No measured shift was compared for Bi. No measured shift was compared for Ge.", "limits": "There is no silicon channel, gate metal or fixed charge, and the layer was put at the interface by hand. The potentials have no explicit long-range electrostatics. PET-MAD's energies favour large dipoles more than r²SCAN's do, so it probably exaggerates differences between layers. The slab's free faces can set its gap. The melt's height is fixed by an assumed volume for each oxide, which the added thickness mostly repeats.", "note": "This is one small glass. Its step scatters from glass to glass by 0.6 to 1.2 V, depending on the layer, so only the mean of many is a prediction. A state's shares are as the DFT code divides it among the atoms, and another division would give other shares.", "zero_of_the_shifts": "The blank only adds HfO₂ to HfO₂, which should shift nothing, yet its vacuum step lies 0.26 ± 0.05 V from that of the stack with no layer, for an unknown cause. So the zero of these shifts is unsure by about that much, and those from the blank were mostly more negative than the measured ones.", "threshold_shift_of_all_cells_V": {"mean": -0.493, "standard_error": 0.067, "cells": 128, "mean_from_the_stack_with_no_layer": -0.228}, "r2SCAN": {"vacuum_step_hafnia_less_silica_eV": -0.368, "slab_gap_eV": 3.225, "highest_filled_state_shares": {"O": 0.95, "Si": 0.0, "Hf": 0.05, "Ge": 0.0, "Bi": 0.0}, "lowest_empty_state_shares": {"O": 0.44, "Si": 0.0, "Hf": 0.06, "Ge": 0.01, "Bi": 0.49}, "threshold_shift_V": -1.631, "largest_force_left_eV_per_angstrom": 0.059, "dopants": {"Bi": {"effective_coordination_number": 3.29, "oxygen_bond_angstrom": 2.145, "share_of_its_oxygens_on_Si": 0.23, "share_of_its_oxygens_on_Hf": 0.62}, "Ge": {"effective_coordination_number": 3.92, "oxygen_bond_angstrom": 1.756, "share_of_its_oxygens_on_Si": 0.14, "share_of_its_oxygens_on_Hf": 0.64}}, "Si_O_Si_bridges": 45, "oxygens_on_one_Si": 6, "O_O_bonds": 0}, "HSE06_on_that_structure": {"vacuum_step_hafnia_less_silica_eV": -0.383, "slab_gap_eV": 4.187}, "structure_from_the_learned_potentials": {"cell_angstrom": [10.5, 10.5, 29.0], "elements": "O O O O Si O O Si O O O Si O O Si O O Si O O O O O O O O O O Si O Si O Si O O Si O Si O O O O Si O Si O O Si O O Si Si Si O O Si O O O O O Si Si O Si Si O Si Si Si O O O O O O O O O O O Hf Hf O Hf Hf O O O O O O O O O O O O O Hf O Hf O Hf O O O Hf O O O O Hf O O O O O Hf O Hf O Hf Hf Hf Hf Hf Hf Hf Hf O O O Hf Hf O O Hf O O O Hf O Hf Ge O O O Bi O O Bi Bi Ge O O O O O O Ge Ge O O O Bi", "tags": "1011110101001111001100110100100110001000100101010101011100000001010010011121111122212121112221212222221212111222111122121121111121221222222211121111111111111111111111", "positions_angstrom": [[1.32, 2.02, 9.703], [8.316, 8.392, 5.266], [6.091, 3.657, 10.552], [1.955, 0.615, 11.719], [1.947, 2.207, 11.228], [10.416, 5.808, 12.614], [6.318, 6.711, 5.087], [4.559, 3.445, 10.025], [1.421, 1.264, 5.341], [6.319, 0.543, 10.305], [6.534, 1.057, 5.766], [5.37, 5.598, 5.779], [4.105, 9.816, 10.06], [4.181, 4.83, 9.267], [8.811, 8.954, 11.306], [1.147, 3.101, 12.304], [9.181, 1.003, 5.407], [1.27, 0.757, 8.638], [7.921, 10.021, 12.131], [7.792, 2.146, 11.758], [0.269, 9.429, 5.542], [5.67, 9.144, 5.574], [8.58, 7.487, 11.948], [3.482, 7.394, 9.102], [2.613, 5.385, 7.382], [1.882, 5.164, 14.872], [7.86, 4.992, 7.943], [8.038, 2.604, 7.124], [4.774, 7.548, 13.134], [3.978, 0.631, 5.542], [2.709, 4.539, 5.998], [9.524, 6.052, 9.995], [3.687, 8.287, 10.459], [3.137, 3.019, 6.295], [5.168, 0.045, 7.839], [8.206, 8.943, 8.166], [1.171, 9.901, 9.466], [0.126, 0.5, 5.924], [1.202, 4.577, 5.405], [2.591, 0.856, 7.711], [3.541, 1.252, 14.41], [9.595, 8.329, 7.587], [6.825, 8.054, 5.848], [2.267, 8.445, 11.261], [2.78, 1.459, 6.21], [4.529, 2.041, 9.203], [8.992, 4.563, 5.604], [9.18, 6.003, 11.616], [10.44, 6.802, 5.613], [0.741, 7.324, 16.234], [10.389, 5.257, 6.086], [1.32, 9.747, 11.077], [3.793, 6.082, 8.222], [10.341, 9.399, 11.607], [8.826, 3.621, 9.744], [6.924, 0.755, 11.792], [3.939, 5.173, 5.11], [8.042, 10.459, 7.6], [7.034, 8.044, 7.477], [0.086, 0.824, 7.537], [4.993, 6.322, 7.179], [9.786, 8.22, 5.972], [7.77, 4.099, 6.593], [8.317, 8.943, 9.766], [9.235, 4.966, 8.812], [5.001, 0.492, 9.358], [6.305, 4.276, 5.935], [5.329, 0.082, 6.216], [7.681, 3.556, 10.928], [7.97, 1.132, 6.488], [10.423, 5.112, 7.72], [4.674, 7.492, 11.472], [1.782, 3.614, 19.915], [9.748, 3.646, 20.25], [5.702, 7.108, 23.859], [6.976, 3.72, 20.097], [3.546, 7.503, 16.324], [4.472, 3.64, 20.174], [4.754, 0.114, 20.246], [0.042, 3.362, 15.671], [8.465, 1.856, 22.097], [1.745, 8.853, 23.485], [4.331, 0.104, 22.386], [4.462, 1.843, 18.323], [9.579, 3.606, 22.386], [3.83, 5.384, 15.83], [5.743, 5.351, 21.903], [7.34, 1.687, 18.628], [4.399, 5.202, 17.92], [4.542, 7.058, 20.282], [8.144, 7.102, 23.911], [2.893, 0.104, 23.91], [3.216, 5.355, 22.098], [7.03, 5.056, 18.01], [0.452, 7.106, 23.857], [2.023, 1.797, 18.057], [5.702, 3.604, 23.861], [0.495, 8.852, 21.9], [2.893, 3.604, 23.913], [1.744, 5.354, 23.485], [8.144, 0.103, 23.909], [6.997, 8.853, 23.486], [9.7, 5.024, 18.055], [1.745, 1.852, 23.485], [2.155, 8.231, 18.742], [0.493, 5.355, 21.899], [9.807, 0.163, 20.222], [0.541, 8.935, 19.759], [2.553, 9.95, 16.745], [3.216, 1.855, 22.097], [8.467, 8.853, 22.096], [8.464, 5.355, 22.095], [3.224, 3.61, 18.443], [9.846, 2.011, 18.29], [8.756, 0.527, 16.132], [10.303, 7.072, 20.162], [8.144, 3.606, 23.913], [5.743, 1.846, 21.903], [5.763, 5.469, 19.678], [0.492, 1.845, 21.901], [3.346, 0.141, 18.617], [7.428, 9.559, 18.944], [6.996, 1.852, 23.487], [5.989, 8.594, 19.848], [0.309, 5.31, 16.337], [0.466, 5.216, 19.638], [0.685, 1.834, 19.761], [8.352, 3.49, 18.646], [4.33, 3.605, 22.389], [5.801, 1.994, 19.828], [2.893, 7.104, 23.911], [5.744, 8.852, 21.903], [1.889, 0.123, 19.977], [9.581, 0.105, 22.384], [6.996, 5.354, 23.487], [3.216, 8.854, 22.096], [0.453, 3.606, 23.855], [4.331, 7.106, 22.386], [5.703, 0.105, 23.859], [0.452, 0.104, 23.857], [5.7, 4.929, 15.358], [8.804, 0.191, 18.14], [6.323, 7.586, 13.59], [9.581, 7.105, 22.384], [1.942, 8.297, 17.003], [4.053, 9.004, 13.457], [6.403, 7.509, 16.474], [3.986, 6.329, 13.839], [1.894, 5.129, 12.747], [7.045, 6.958, 19.856], [8.5, 5.938, 15.544], [8.851, 2.233, 14.994], [7.81, 7.952, 14.957], [4.663, 0.021, 14.081], [7.855, 3.366, 16.435], [10.31, 9.369, 17.98], [3.392, 3.07, 11.144], [4.786, 9.134, 18.172], [3.253, 3.45, 16.313], [8.052, 4.844, 11.867], [7.145, 5.012, 16.282], [5.0, 8.554, 16.555], [5.5, 9.909, 15.538], [5.846, 0.769, 12.991], [1.681, 5.128, 17.822], [1.968, 1.821, 15.782]]}, "structure_after_r2SCAN": {"cell_angstrom": [10.5, 10.5, 29.0], "elements": "O O O O Si O O Si O O O Si O O Si O O Si O O O O O O O O O O Si O Si O Si O O Si O Si O O O O Si O Si O O Si O O Si Si Si O O Si O O O O O Si Si O Si Si O Si Si Si O O O O O O O O O O O Hf Hf O Hf Hf O O O O O O O O O O O O O Hf O Hf O Hf O O O Hf O O O O Hf O O O O O Hf O Hf O Hf Hf Hf Hf Hf Hf Hf Hf O O O Hf Hf O O Hf O O O Hf O Hf Ge O O O Bi O O Bi Bi Ge O O O O O O Ge Ge O O O Bi", "tags": "1011110101001111001100110100100110001000100101010101011100000001010010011121111122212121112221212222221212111222111122121121111121221222222211121111111111111111111111", "positions_angstrom": [[1.345, 2.028, 9.68], [8.316, 8.392, 5.266], [6.106, 3.664, 10.494], [1.873, 0.616, 11.711], [1.954, 2.206, 11.215], [10.374, 5.852, 12.534], [6.318, 6.711, 5.087], [4.565, 3.464, 10.002], [1.421, 1.264, 5.341], [6.282, 0.543, 10.242], [6.534, 1.057, 5.766], [5.37, 5.598, 5.779], [3.952, 9.955, 9.97], [4.163, 4.878, 9.307], [8.768, 8.962, 11.3], [1.166, 3.162, 12.239], [9.181, 1.003, 5.407], [1.27, 0.757, 8.638], [7.881, 10.052, 12.093], [7.848, 2.136, 11.634], [0.269, 9.429, 5.542], [5.67, 9.144, 5.574], [8.498, 7.503, 11.931], [3.438, 7.456, 8.987], [2.613, 5.385, 7.382], [1.809, 5.427, 14.549], [7.86, 4.992, 7.943], [8.038, 2.604, 7.124], [4.741, 7.774, 12.901], [3.978, 0.631, 5.542], [2.709, 4.539, 5.998], [9.461, 6.087, 9.966], [3.637, 8.388, 10.317], [3.137, 3.019, 6.295], [5.168, 0.045, 7.839], [8.206, 8.943, 8.166], [1.092, 9.911, 9.459], [0.126, 0.5, 5.924], [1.202, 4.577, 5.405], [2.591, 0.856, 7.711], [3.439, 1.492, 14.073], [9.595, 8.329, 7.587], [6.825, 8.054, 5.848], [2.234, 8.439, 11.166], [2.78, 1.459, 6.21], [4.557, 2.119, 9.089], [8.992, 4.563, 5.604], [9.112, 6.035, 11.583], [10.44, 6.802, 5.613], [0.578, 7.617, 15.774], [10.389, 5.257, 6.086], [1.268, 9.74, 11.066], [3.793, 6.082, 8.222], [10.303, 9.37, 11.619], [8.866, 3.622, 9.72], [6.915, 0.795, 11.707], [3.939, 5.173, 5.11], [8.042, 10.459, 7.6], [7.034, 8.044, 7.477], [0.086, 0.824, 7.537], [4.993, 6.322, 7.179], [9.786, 8.22, 5.972], [7.77, 4.099, 6.593], [8.302, 8.955, 9.757], [9.235, 4.966, 8.812], [4.957, 0.561, 9.316], [6.305, 4.276, 5.935], [5.329, 0.082, 6.216], [7.69, 3.564, 10.87], [7.97, 1.132, 6.488], [10.423, 5.112, 7.72], [4.748, 7.685, 11.243], [1.608, 3.889, 19.502], [9.588, 3.933, 19.833], [5.532, 7.399, 23.44], [6.812, 4.002, 19.704], [3.394, 7.746, 15.942], [4.301, 3.923, 19.759], [4.57, 0.411, 19.835], [-0.065, 3.643, 15.285], [8.294, 2.148, 21.678], [1.574, 9.144, 23.066], [4.16, 0.396, 21.967], [4.286, 2.115, 17.917], [9.408, 3.898, 21.967], [3.734, 5.61, 15.49], [5.572, 5.642, 21.484], [7.169, 1.985, 18.23], [4.252, 5.462, 17.522], [4.379, 7.333, 19.853], [7.974, 7.394, 23.492], [2.722, 0.395, 23.491], [3.045, 5.646, 21.678], [6.881, 5.319, 17.611], [0.281, 7.397, 23.438], [1.85, 2.073, 17.65], [5.532, 3.895, 23.442], [0.324, 9.144, 21.481], [2.722, 3.895, 23.494], [1.574, 5.645, 23.066], [7.973, 0.395, 23.49], [6.826, 9.144, 23.067], [9.552, 5.31, 17.647], [1.574, 2.143, 23.066], [1.921, 8.467, 18.316], [0.322, 5.646, 21.48], [9.606, 0.456, 19.789], [0.33, 9.207, 19.326], [2.371, 10.216, 16.34], [3.045, 2.147, 21.678], [8.296, 9.145, 21.677], [8.294, 5.646, 21.676], [3.054, 3.876, 18.052], [9.678, 2.291, 17.859], [8.573, 0.773, 15.708], [10.102, 7.351, 19.755], [7.973, 3.897, 23.494], [5.572, 2.137, 21.484], [5.621, 5.751, 19.278], [0.322, 2.136, 21.482], [3.168, 0.417, 18.226], [7.184, 9.85, 18.453], [6.825, 2.144, 23.068], [5.818, 8.868, 19.454], [0.154, 5.596, 15.936], [0.309, 5.515, 19.224], [0.496, 2.119, 19.343], [8.195, 3.774, 18.254], [4.159, 3.897, 21.97], [5.625, 2.284, 19.415], [2.722, 7.395, 23.492], [5.573, 9.143, 21.484], [1.689, 0.389, 19.55], [9.41, 0.396, 21.965], [6.825, 5.645, 23.068], [3.045, 9.145, 21.677], [0.282, 3.897, 23.436], [4.16, 7.397, 21.967], [5.532, 0.396, 23.44], [0.281, 0.396, 23.438], [5.592, 5.153, 14.964], [8.604, 0.475, 17.729], [6.255, 7.856, 13.422], [9.41, 7.396, 21.965], [1.794, 8.549, 16.573], [3.987, 9.225, 13.173], [6.256, 7.723, 16.221], [3.894, 6.549, 13.505], [1.875, 5.267, 12.483], [6.891, 7.247, 19.445], [8.391, 6.225, 15.202], [8.749, 2.505, 14.606], [7.731, 8.275, 14.803], [4.554, 0.239, 13.849], [7.745, 3.637, 16.03], [10.051, 9.6, 17.565], [3.43, 3.008, 11.109], [4.546, 9.36, 17.834], [3.118, 3.684, 15.923], [8.023, 4.842, 11.831], [7.026, 5.274, 15.888], [4.85, 8.757, 16.249], [5.376, 10.139, 15.3], [5.836, 0.97, 12.87], [1.534, 5.433, 17.418], [1.806, 2.077, 15.392]]}, "run_times": ["melt and quench of 2 cells with the learned potential PET-MAD, 64 runs (166 atoms): 2,166 to 7,622 s each on 4 vCPUs (AMD EPYC, Intel Xeon).", "r²SCAN relaxation, 128 runs (166 atoms): 136 to 1,329 s each on 16 vCPUs (AMD EPYC, Intel Xeon).", "HSE06 single point, 4 runs (166 atoms): 404 to 640 s each on 16 vCPUs (AMD EPYC, Intel Xeon)."]}